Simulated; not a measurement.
{"material": "NaTa₀.₇₅Nb₀.₂₅O₃/Ba₀.₅Pb₀.₅TiO₃ on Ba₀.₅Pb₀.₅TiO₃(001)", "family": "junctions of perovskite oxides", "design": {"substrate": "Ba0.5Pb0.5TiO3", "face": "001", "first": "NaTa0.75Nb0.25O3", "second": "Ba0.5Pb0.5TiO3"}, "junction": "NaTa₀.₇₅Nb₀.₂₅O₃/Ba₀.₅Pb₀.₅TiO₃ on Ba₀.₅Pb₀.₅TiO₃(001)", "structure": "perovskite", "substrate": "Ba₀.₅Pb₀.₅TiO₃", "face": "(001)", "method": {"program": "dft", "version": "0.2.0 for most permittivities and relaxations of superlattices", "settings": "PAW at 520 eV. Each layer is relaxed in r²SCAN as a strained bulk crystal. Its band edges are those of a dielectric-dependent hybrid, which is PBE0 with its share of exact exchange set once to the inverse of the layer's electronic permittivity in r²SCAN. r²SCAN adds the shifts from a finer k-mesh and from spin–orbit coupling. The potentials at the atoms of an r²SCAN superlattice line up the two layers, whose middles are held while the interfaces relax, and the barriers are the mean of its two interfaces'."}, "check_against_measurements": {"summary": "The barrier for holes was compared with five measured junctions (Schafranek et al., 2011; Treske et al., 2015; Baniecki et al., 2017; Kim et al., 2019; Hoffmann et al., 2026), which are too few for a verdict. Two of the five are photoemission values that their authors think 0.3 and 0.4 eV too small, and two more junctions were left out since laboratories disagree. Its mean error was 0.58 eV in a value, more than the measured values' mean size of 0.34 eV, and 0.43 eV in a change between two junctions, which beats predicting no change (0.73 eV) only through one of the five. Two barriers calculated as 1.1 eV were measured as 0.16 and 0.30 eV, and one calculated as −0.54 eV as 0.15 eV. HSE06, which hadn't been chosen beforehand, did better on the same five, with 0.37 eV in a value and 0.16 eV in a change. The barrier for electrons did worse than predicting no change, with a mean error of 1.2 eV on six junctions, whose values were derived from valence offsets and gaps, or from tunnelling fits that their authors call underestimates (Kim et al., 2017 and 2019; Cho et al., 2021). Alloys and the gaps are unchecked.", "properties": {"barrier for holes": {"bar": "missed, with too few cases, an error in a change of 0.43 eV, against a bar of 0.35 and 0.73 for predicting no change, and an error in a value of 0.58 eV, against a bar of 0.17", "least_change_taken_as_resolved": "0.75 eV"}}, "failed": {"barrier for electrons": "an error in a change of 0.83 eV, against a bar of 0.13 and 0.27 for predicting no change"}}, "warnings": "An alloy is one small ordered cell, the interfaces are undoped, and the atoms don't vibrate. Whether a layer could be grown, or would relax its strain, separate or take another structure, is untested. Each bulk layer keeps a centre of inversion, so a ferroelectric is calculated unpolarised. The superlattice's free planes can polarise. In five junctions with a titanate, barring their moves in the plane changed the r²SCAN line-up by up to 0.05 eV. Relaxed in the DFT code's r²SCAN, eleven alloys' lattice constants lay from 0.1% below to 0.8% above the interpolated ones, so an alloy's strains can be out by that much. Two B cations in equal amounts are in rock-salt order, whose gap may be far from a random alloy's. The layers share an AO plane at one interface and a BO₂ plane at the other, and the barriers are the mean of the two. Those planes leave no charge even where the cations' valences differ, so any electron gas is left out.", "definitions": "The barrier for electrons is the second layer's conduction edge less the first's, and that for holes is the first's valence edge less the second's. Of the four methods, the last is the result, and the only one that the check against measurements speaks of. The substrate only sets the lattice in the plane. Strain is positive under tension, against a lattice that in an alloy is interpolated linearly between calculated ones.", "barriers_from_the_first_layer_into_the_second_eV": {"r²SCAN": {"electrons": -0.167, "holes": -0.502}, "HSE06": {"electrons": -0.047, "holes": -0.754}, "dielectric-dependent hybrid": {"electrons": -0.251, "holes": -0.943}, "that hybrid with spin–orbit coupling": {"electrons": -0.248, "holes": -0.959}}, "calculated_alignment": "straddling (type I)", "layers": [{"material": "NaTa₀.₇₅Nb₀.₂₅O₃", "is_an_ordered_model_of_an_alloy": true, "strains_along_the_cell_vectors_in_the_plane_percent": [2.09, 2.09], "principal_strains_in_the_plane_percent": [2.09, 2.09], "strain_along_the_growth_percent": -0.46, "mean_bonds_A": {"Ta–O": 1.992, "Nb–O": 1.994}, "mean_B_O_B_angles_degrees": {"in the plane": 163.4, "across the plane": 156.9}, "electronic_permittivity_r2scan": 4.96, "share_of_exact_exchange": 0.202, "orbitals_of_the_edges_r2scan": {"valence": {"O 2p": 0.999}, "conduction": {"O 2p": 0.019, "Ta 5d": 0.407, "Nb 4d": 0.57}}, "gap_eV": {"r²SCAN": 2.517, "HSE06": 3.449, "dielectric-dependent hybrid": 3.781, "that hybrid with spin–orbit coupling": 3.76}, "structure_before_relaxing_A": {"symbols": ["O", "O", "O", "O", "O", "O", "O", "O", "O", "O", "O", "O", "Ta", "Ta", "Ta", "Nb", "Na", "Na", "Na", "Na"], "cell": [[5.606, 0.0, 0.0], [0.0, 5.606, 0.0], [0.0, 0.0, 7.669031]], "positions": [[1.26135, 1.54165, -0.191737], [4.06435, 1.26135, 0.191737], [1.54165, 4.34465, -0.191737], [4.34465, 4.06435, 0.191737], [0.280284, 0.0, 1.917258], [2.522716, 2.803, 1.917258], [1.26135, 1.54165, 4.026252], [4.06435, 1.26135, 3.642779], [1.54165, 4.34465, 4.026252], [4.34465, 4.06435, 3.642779], [-0.280284, 0.0, 5.751773], [3.083284, 2.803, 5.751773], [0.0, 0.0, 0.0], [2.803, 2.803, 0.0], [0.0, 0.0, 3.834515], [2.803, 2.803, 3.834515], [2.803, 0.0, 1.917258], [0.0, 2.803, 1.917258], [2.803, 0.0, 5.751773], [0.0, 2.803, 5.751773]]}, "structure_after_relaxing_A": {"symbols": ["O", "O", "O", "O", "O", "O", "O", "O", "O", "O", "O", "O", "Ta", "Ta", "Ta", "Nb", "Na", "Na", "Na", "Na"], "cell": [[5.606, 0.0, 0.0], [0.0, 5.606, 0.0], [-0.000809, -0.001295, 7.729155]], "positions": [[1.341856, 1.458727, 7.453809], [4.145004, 1.34304, 0.275257], [1.460187, 4.261665, 7.453897], [4.263335, 4.145978, 0.275346], [0.39367, 0.025745, 1.931727], [2.409335, 2.828809, 1.932461], [1.332781, 1.465044, 4.14001], [4.139514, 1.33385, 3.589134], [1.465677, 4.270855, 4.140021], [4.27241, 4.139661, 3.589145], [5.211521, -0.02704, 5.797427], [3.195856, 2.775897, 5.796693], [0.0, 0.0, -0.0], [2.803, 2.803, -0.0], [-0.000404, -0.000647, 3.864577], [2.802596, 2.802353, 3.864577], [2.844418, -0.051496, 1.936826], [-0.044512, 2.752219, 1.936887], [2.760773, 0.050202, 5.792328], [0.043703, 2.852486, 5.792268]]}}, {"material": "Ba₀.₅Pb₀.₅TiO₃", "is_an_ordered_model_of_an_alloy": true, "strains_along_the_cell_vectors_in_the_plane_percent": [0.0, 0.0], "principal_strains_in_the_plane_percent": [0.0, 0.0], "strain_along_the_growth_percent": 0.01, "mean_bonds_A": {"Ti–O": 1.982}, "mean_B_O_B_angles_degrees": {"in the plane": 179.4, "across the plane": 179.9}, "electronic_permittivity_r2scan": 6.74, "share_of_exact_exchange": 0.148, "orbitals_of_the_edges_r2scan": {"valence": {"O 2p": 0.748, "Pb 6s": 0.251}, "conduction": {"Ti 3d": 0.998}}, "gap_eV": {"r²SCAN": 1.847, "HSE06": 2.648, "dielectric-dependent hybrid": 2.587, "that hybrid with spin–orbit coupling": 2.553}, "structure_before_relaxing_A": {"symbols": ["O", "O", "O", "O", "O", "O", "O", "O", "O", "O", "O", "O", "Ti", "Ti", "Ti", "Ti", "Ba", "Pb", "Ba", "Pb"], "cell": [[5.606, 0.0, 0.0], [0.0, 5.606, 0.0], [0.0, 0.0, 7.929]], "positions": [[1.26135, 1.54165, -0.198202], [4.06435, 1.26135, 0.198202], [1.54165, 4.34465, -0.198202], [4.34465, 4.06435, 0.198202], [0.280332, 0.0, 1.98225], [2.522668, 2.803, 1.98225], [1.26135, 1.54165, 4.162702], [4.06435, 1.26135, 3.766298], [1.54165, 4.34465, 4.162702], [4.34465, 4.06435, 3.766298], [-0.280332, 0.0, 5.94675], [3.083332, 2.803, 5.94675], [0.0, 0.0, 0.0], [2.803, 2.803, 0.0], [0.0, 0.0, 3.9645], [2.803, 2.803, 3.9645], [2.803, 0.0, 1.98225], [0.0, 2.803, 1.98225], [2.803, 0.0, 5.94675], [0.0, 2.803, 5.94675]]}, "structure_after_relaxing_A": {"symbols": ["O", "O", "O", "O", "O", "O", "O", "O", "O", "O", "O", "O", "Ti", "Ti", "Ti", "Ti", "Ba", "Pb", "Ba", "Pb"], "cell": [[5.606, 0.0, 0.0], [0.0, 5.606, 0.0], [0.0, 0.0, 7.929415]], "positions": [[1.393772, 1.409474, 7.927775], [4.212473, 1.409285, 0.001633], [1.393527, 4.196715, 7.927782], [4.212228, 4.196526, 0.00164], [0.00207, -0.000208, 1.982354], [2.800122, 2.803339, 1.982354], [1.393772, 1.409474, 3.966347], [4.212473, 1.409285, 3.963074], [1.393527, 4.196715, 3.96634], [4.212228, 4.196526, 3.963067], [5.60393, 0.000208, 5.947061], [2.805878, 2.802661, 5.947061], [-0.0, -0.0, 0.0], [2.803, 2.803, 0.0], [-0.0, -0.0, 3.964707], [2.803, 2.803, 3.964707], [2.803211, 1.5e-05, 1.982354], [0.0004, 2.803032, 1.982354], [2.802789, -1.5e-05, 5.947061], [-0.0004, 2.802968, 5.947061]]}}], "superlattice": {"thicknesses_A": {"Ba₀.₅Pb₀.₅TiO₃": 21.8, "NaTa₀.₇₅Nb₀.₂₅O₃": 25.1}, "atoms_held": [1, 3, 6, 8, 11, 14, 17, 20, 23, 26, 29, 31, 34, 36, 39, 42, 45, 48, 51, 53, 56, 59, 63, 66, 70, 73, 76, 79, 82, 85, 89, 92, 95, 98, 102, 105, 108, 111, 115, 118], "structure_before_relaxing_A": {"symbols": ["O", "O", "O", "O", "O", "O", "O", "O", "O", "O", "O", "O", "O", "O", "O", "O", "O", "O", "O", "O", "O", "O", "O", "O", "O", "O", "O", "O", "O", "O", "O", "O", "O", "Ti", "Ti", "Ti", "Ti", "Ti", "Ti", "Ti", "Ti", "Ti", "Ti", "Ti", "Ba", "Ba", "Ba", "Pb", "Pb", "Pb", "Ba", "Ba", "Pb", "Pb", "Pb", "O", "O", "O", "O", "O", "O", "O", "O", "O", "O", "O", "O", "O", "O", "O", "O", "O", "O", "O", "O", "O", "O", "O", "O", "O", "O", "O", "O", "O", "O", "O", "O", "O", "O", "O", "O", "O", "O", "O", "Ta", "Ta", "Ta", "Ta", "Ta", "Ta", "Ta", "Ta", "Ta", "Ta", "Nb", "Nb", "Nb", "Na", "Na", "Na", "Na", "Na", "Na", "Na", "Na", "Na", "Na", "Na", "Na", "Na"], "cell": [[5.606, 0.0, 0.0], [0.0, 5.606, 0.0], [-0.002629, -0.004209, 46.925645]], "positions": [[1.391143, 1.405265, 46.924005], [1.393772, 1.409474, 7.927775], [1.393772, 1.409474, 15.85719], [4.212473, 1.409285, 7.931048], [4.212473, 1.409285, 15.860463], [1.390898, 4.192506, 46.924012], [1.393527, 4.196715, 7.927782], [1.393527, 4.196715, 15.857197], [4.212228, 4.196526, 7.931055], [4.212228, 4.196526, 15.86047], [0.00207, 5.605792, 1.982354], [0.00207, -0.000208, 9.911769], [0.00207, -0.000208, 17.841184], [2.800122, 2.803339, 1.982354], [2.800122, 2.803339, 9.911769], [2.800122, 2.803339, 17.841184], [1.393772, 1.409474, 3.966347], [1.393772, 1.409474, 11.895762], [1.393772, 1.409474, 19.825177], [4.212473, 1.409285, 3.963074], [4.212473, 1.409285, 11.892489], [4.212473, 1.409285, 19.821904], [1.393527, 4.196715, 3.96634], [1.393527, 4.196715, 11.895755], [1.393527, 4.196715, 19.82517], [4.212228, 4.196526, 3.963067], [4.212228, 4.196526, 11.892482], [4.212228, 4.196526, 19.821897], [5.60393, 0.000208, 5.947061], [5.60393, 0.000208, 13.876476], [2.805878, 2.802661, 5.947061], [2.805878, 2.802661, 13.876476], [2.805878, 2.802661, 21.805891], [-0.0, -0.0, 0.0], [-0.0, -0.0, 7.929415], [-0.0, -0.0, 15.85883], [2.803, 2.803, 7.929415], [2.803, 2.803, 15.85883], [-0.0, -0.0, 3.964707], [-0.0, -0.0, 11.894122], [-0.0, -0.0, 19.823537], [2.803, 2.803, 3.964707], [2.803, 2.803, 11.894122], [2.803, 2.803, 19.823537], [2.803211, 1.5e-05, 1.982354], [2.803211, 1.5e-05, 9.911769], [2.803211, 1.5e-05, 17.841184], [0.0004, 2.803032, 1.982354], [0.0004, 2.803032, 9.911769], [0.0004, 2.803032, 17.841184], [2.802789, -1.5e-05, 5.947061], [2.802789, -1.5e-05, 13.876476], [5.6056, 2.802968, 5.947061], [-0.0004, 2.802968, 13.876476], [-0.0004, 2.802968, 21.805891], [1.342463, 1.459698, 23.462834], [1.341654, 1.458403, 31.191989], [1.340845, 1.457108, 38.921144], [4.144802, 1.342716, 24.013437], [4.143993, 1.341421, 31.742592], [4.143184, 1.340126, 39.471747], [4.145004, 1.34304, 0.275257], [1.460794, 4.262636, 23.462922], [1.459985, 4.261341, 31.192077], [1.459176, 4.260046, 38.921232], [4.263133, 4.145654, 24.013526], [4.262324, 4.144359, 31.742681], [4.261515, 4.143064, 39.471836], [4.263335, 4.145978, 0.275346], [0.393468, 0.025421, 25.669907], [0.392659, 0.024126, 33.399062], [0.39185, 0.022831, 41.128217], [2.409133, 2.828485, 25.670641], [2.408324, 2.82719, 33.399796], [2.407515, 2.825895, 41.128951], [1.332579, 1.46472, 27.87819], [1.33177, 1.463425, 35.607345], [1.330961, 1.46213, 43.3365], [4.139312, 1.333526, 27.327314], [4.138503, 1.332231, 35.056469], [4.137694, 1.330936, 42.785624], [1.465475, 4.270531, 27.878201], [1.464666, 4.269236, 35.607356], [1.463857, 4.267941, 43.336511], [4.272208, 4.139337, 27.327325], [4.271399, 4.138042, 35.05648], [4.27059, 4.136747, 42.785635], [5.212128, 5.579931, 21.806452], [5.211319, 5.578636, 29.535607], [5.21051, 5.577341, 37.264762], [5.209701, 5.576046, 44.993917], [3.195654, 2.775573, 29.534873], [3.194845, 2.774278, 37.264028], [3.194036, 2.772983, 44.993183], [-0.000202, -0.000324, 23.73818], [-0.001011, -0.001619, 31.467335], [-0.00182, -0.002914, 39.19649], [2.802798, 2.802676, 23.73818], [2.801989, 2.801381, 31.467335], [2.80118, 2.800086, 39.19649], [2.803, 2.803, 0.0], [-0.000606, -0.000971, 27.602757], [-0.001415, -0.002266, 35.331912], [-0.002224, -0.003561, 43.061067], [2.802394, 2.802029, 27.602757], [2.801585, 2.800734, 35.331912], [2.800776, 2.799439, 43.061067], [2.844216, 5.55418, 25.675006], [2.843407, 5.552885, 33.404161], [2.842598, 5.55159, 41.133316], [5.561286, 2.751895, 25.675067], [5.560477, 2.7506, 33.404222], [5.559668, 2.749305, 41.133377], [2.76138, 0.051173, 21.801353], [2.760571, 0.049878, 29.530508], [2.759762, 0.048583, 37.259663], [2.758953, 0.047288, 44.988818], [0.043501, 2.852162, 29.530448], [0.042692, 2.850867, 37.259603], [0.041883, 2.849572, 44.988758]]}, "structure_after_relaxing_A": {"symbols": ["O", "O", "O", "O", "O", "O", "O", "O", "O", "O", "O", "O", "O", "O", "O", "O", "O", "O", "O", "O", "O", "O", "O", "O", "O", "O", "O", "O", "O", "O", "O", "O", "O", "Ti", "Ti", "Ti", "Ti", "Ti", "Ti", "Ti", "Ti", "Ti", "Ti", "Ti", "Ba", "Ba", "Ba", "Pb", "Pb", "Pb", "Ba", "Ba", "Pb", "Pb", "Pb", "O", "O", "O", "O", "O", "O", "O", "O", "O", "O", "O", "O", "O", "O", "O", "O", "O", "O", "O", "O", "O", "O", "O", "O", "O", "O", "O", "O", "O", "O", "O", "O", "O", "O", "O", "O", "O", "O", "O", "Ta", "Ta", "Ta", "Ta", "Ta", "Ta", "Ta", "Ta", "Ta", "Ta", "Nb", "Nb", "Nb", "Na", "Na", "Na", "Na", "Na", "Na", "Na", "Na", "Na", "Na", "Na", "Na", "Na"], "cell": [[5.606, 0.0, 0.0], [0.0, 5.606, 0.0], [-0.002629, -0.004209, 46.925645]], "positions": [[1.454643, 1.364756, 46.779066], [1.393772, 1.409474, 7.927775], [1.39632, 1.357036, 15.847399], [4.212473, 1.409285, 7.931048], [4.21586, 1.355178, 15.874006], [1.440171, 4.199658, 46.791499], [1.393527, 4.196715, 7.927782], [1.400741, 4.147133, 15.844311], [4.212228, 4.196526, 7.931055], [4.208298, 4.141006, 15.882676], [0.068713, 5.569596, 2.01152], [0.00207, -0.000208, 9.911769], [0.038321, -0.105489, 17.846992], [2.81897, 2.796028, 1.968029], [2.800122, 2.803339, 9.911769], [2.764809, 2.795363, 17.844788], [1.439177, 1.401067, 3.997509], [1.393772, 1.409474, 11.895762], [1.400269, 1.354077, 19.920841], [4.245999, 1.382596, 3.938839], [4.212473, 1.409285, 11.892489], [4.228232, 1.36636, 19.771805], [1.452796, 4.182741, 3.9949], [1.393527, 4.196715, 11.895755], [1.432693, 4.153167, 19.91299], [4.267666, 4.171258, 3.933963], [4.212228, 4.196526, 11.892482], [4.243236, 4.118915, 19.757387], [5.592805, -0.041764, 5.963798], [5.60393, 0.000208, 13.876476], [2.884577, 2.805698, 5.946593], [2.805878, 2.802661, 13.876476], [2.988222, 2.76214, 21.792834], [-0.109801, 0.001419, -0.085649], [0.0, 0.0, 7.929415], [-0.000995, 0.122397, 15.857457], [2.803, 2.803, 7.929415], [2.784124, 2.88656, 15.871155], [-0.07659, 0.034778, 3.924329], [0.0, 0.0, 11.894122], [-0.01635, 0.151894, 19.838135], [2.668586, 2.810897, 3.993979], [2.803, 2.803, 11.894122], [2.806541, 2.904022, 19.830153], [2.751387, 0.003914, 1.976206], [2.803211, 1.5e-05, 9.911769], [2.794168, 0.054033, 17.87382], [-0.19479, 2.879745, 2.047077], [0.0004, 2.803032, 9.911769], [-0.039707, 3.024659, 17.803468], [2.779733, 0.008745, 5.955397], [2.802789, -1.5e-05, 13.876476], [5.484398, 2.872839, 5.979725], [-0.0004, 2.802968, 13.876476], [-0.003641, 2.920506, 21.589619], [1.281093, 1.539213, 23.58626], [1.341654, 1.458403, 31.191989], [1.278537, 1.533215, 38.913232], [4.092982, 1.284153, 23.951492], [4.143993, 1.341421, 31.742592], [4.062694, 1.276441, 39.459439], [4.268426, 1.4041, 0.111987], [1.56516, 4.358927, 23.542955], [1.459985, 4.261341, 31.192077], [1.521477, 4.334917, 38.923368], [4.359555, 4.072749, 23.958095], [4.262324, 4.144359, 31.742681], [4.339578, 4.079197, 39.464862], [4.262196, 4.196178, 0.125892], [0.346707, 0.071506, 25.687452], [0.392659, 0.024126, 33.399062], [0.371396, 0.115401, 41.114153], [2.466518, 2.896335, 25.685152], [2.408324, 2.82719, 33.399796], [2.424057, 2.895462, 41.11073], [1.258446, 1.548902, 27.862527], [1.33177, 1.463425, 35.607345], [1.227598, 1.587534, 43.289028], [4.042806, 1.242532, 27.346954], [4.138503, 1.332231, 35.056469], [4.022143, 1.240524, 42.80213], [1.546794, 4.354358, 27.879215], [1.464666, 4.269236, 35.607356], [1.585803, 4.392957, 43.266649], [4.378169, 4.046348, 27.352012], [4.271399, 4.138042, 35.05648], [4.394648, 4.045457, 42.781726], [5.396614, 5.553634, 21.792674], [5.215878, 5.60212, 29.539702], [5.21051, 5.577341, 37.264762], [5.322606, 5.602654, 44.974634], [3.192353, 2.788261, 29.538388], [3.194845, 2.774278, 37.264028], [3.127612, 2.820308, 44.959245], [0.043144, -0.040503, 23.742763], [-0.001011, -0.001619, 31.467335], [0.005505, -0.103812, 39.196577], [2.821447, 2.754503, 23.745591], [2.801989, 2.801381, 31.467335], [2.792404, 2.697109, 39.18211], [2.729947, 2.79461, -0.075432], [0.018985, -0.152496, 27.613135], [-0.001415, -0.002266, 35.331912], [0.025647, -0.155064, 43.046587], [2.794018, 2.645139, 27.608501], [2.801585, 2.800734, 35.331912], [2.762811, 2.645393, 43.01752], [2.844057, 5.395826, 25.680306], [2.843407, 5.552885, 33.404161], [2.841552, 5.365656, 41.129733], [5.596201, 2.609935, 25.691547], [5.560477, 2.7506, 33.404222], [5.554584, 2.57558, 41.125518], [2.817238, 0.09313, 21.659559], [2.79297, -0.036899, 29.56159], [2.759762, 0.048583, 37.259663], [2.79213, -0.077418, 45.007324], [0.016096, 2.776893, 29.556901], [0.042692, 2.850867, 37.259603], [-0.074012, 2.710301, 45.066921]]}}, "run_times": ["r²SCAN relaxation of a strained layer in the DFT code, 4 runs (20 atoms): 27 to 77 s each on 16 vCPUs (AMD EPYC, Intel Xeon).", "r²SCAN bands and permittivity of a strained layer in the DFT code, 2 runs (20 atoms): 68 to 179 s each on 16 vCPUs (AMD EPYC, Intel Xeon).", "r²SCAN, HSE06, dielectric-dependent hybrid and spin–orbit levels of a strained layer in the DFT code, 2 runs (20 atoms): 197 to 249 s each on 16 vCPUs (AMD EPYC, Intel Xeon).", "r²SCAN relaxation of the superlattice (120 atoms): 402 s on 16 vCPUs (Intel Xeon)."]}